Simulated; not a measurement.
{"material": "amorphous SiO₂/largely crystalline HfO₂ with an oxide layer of 75% Ho and 25% Ce", "family": "dipole layers between amorphous silica and largely crystalline hafnia", "design": {"dopant": "Ho", "codopant": "Ce", "share": 25}, "added_cations_1e14_per_cm2": {"Ce": 1.81, "Ho": 5.44}, "method": "Learned potentials made this structure. NEP89 quenched the two films, and PET-MAD relaxed them, and then, with every mass set to 25 u, melted the middle of the stack at 5000 K, held it at 3200 K for 4.5 ps, cooled it to 1400 K in 9 ps and then to 100 K, and relaxed it. r²SCAN in our DFT code at 500 eV (PAW, Γ point, dipole correction) then relaxed it for up to 12 steps, towards 0.12 eV/Å. Atoms tagged 0 stayed where the potentials put them, and those tagged 2 moved as one body. The undoped stacks' and crystalline oxides' values were calculated beforehand in our DFT code, with the same PAW files. A threshold shift is the vacuum step of a blank, which is the same stack with a layer of HfO₂, less this stack's. The learned potential is poor for open 4f shells, so it melted Y in place of Ho, and only the DFT relaxation tells the two apart. There Ho is trivalent, with its 4f electrons held in the core, so their levels are left out of the gap.", "check_against_measurements": "This method missed its check: for six elements, differences between mean shifts were 0.32 V off, where 0.25 was allowed and predicting no change gives 0.44. That supports a large change's direction, and not its size. The other quantities are unchecked. No measured shift was compared for Ce. No measured shift was compared for Ho.", "limits": "There is no silicon channel, gate metal or fixed charge, and the layer was put at the interface by hand. The potentials have no explicit long-range electrostatics. PET-MAD's energies favour large dipoles more than r²SCAN's do, so it probably exaggerates differences between layers. The slab's free faces can set its gap. The melt's height is fixed by an assumed volume for each oxide, which the added thickness mostly repeats.", "note": "This is one small glass. Its step scatters from glass to glass by 0.6 to 1.2 V, depending on the layer, so only the mean of many is a prediction. A state's shares are as our DFT code divides it among the atoms, and another division would give other shares.", "caution": "Some of these results are doubtful; see the notes after them.", "zero_of_the_shifts": "The blank only adds HfO₂ to HfO₂, which should shift nothing, yet its vacuum step lies 0.26 ± 0.05 V from that of the stack with no layer, for an unknown cause. So the zero of these shifts is unsure by about that much, and those from the blank were mostly more negative than the measured ones.", "threshold_shift_of_all_cells_V": {"mean": -0.411, "standard_error": 0.067, "cells": 126, "mean_from_the_stack_with_no_layer": -0.133}, "r2SCAN": {"vacuum_step_hafnia_less_silica_eV": -1.536, "slab_gap_eV": 1.708, "highest_filled_state_shares": {"O": 0.95, "Si": 0.03, "Hf": 0.0, "Ho": 0.01, "Ce": 0.0}, "lowest_empty_state_shares": {"O": 0.03, "Si": 0.0, "Hf": 0.0, "Ho": 0.0, "Ce": 0.96}, "threshold_shift_V": 0.482, "largest_force_left_eV_per_angstrom": 0.102, "dopants": {"Ce": {"effective_coordination_number": 4.88, "oxygen_bond_angstrom": 2.248, "share_of_its_oxygens_on_Si": 0.3, "share_of_its_oxygens_on_Hf": 0.5}, "Ho": {"effective_coordination_number": 5.1, "oxygen_bond_angstrom": 2.248, "share_of_its_oxygens_on_Si": 0.38, "share_of_its_oxygens_on_Hf": 0.59}}, "Si_O_Si_bridges": 43, "oxygens_on_one_Si": 11, "O_O_bonds": 0}, "structure_from_the_learned_potentials": {"cell_angstrom": [10.5, 10.5, 29.0], "elements": "O Si O O O Si Si Si Si O O Si O O Si O O Si O O O Si O O O O O Si Si Si O O O O O Si O Si O Si O O O Si Si O O O Si Si O O Si O Si O O O O O O Si O O Si O O O O O O Si Hf O O Hf O Hf O Hf O O Hf O Hf O O O O O Hf Hf Hf O O Hf O O O Hf O Hf O Hf O O O O Hf Hf Hf Hf O Hf O O O Hf O O O O O Hf O Hf O O O O Hf O O O O Hf O O O O O Hf O O O O O Ho O Ce Ho O O O O Ho Ho O O O Ce O Ho Ho O", "tags": "000101101000011110101101111000110100010111000001100111101000011001010111222211211122221111112221221122221111221112222112212122111112211121222211111111111111111111111", "positions_angstrom": [[9.705, 2.914, 5.179], [5.353, 4.503, 6.589], [2.316, 9.972, 5.703], [6.09, 3.5, 10.455], [0.91, 6.389, 7.519], [8.08, 4.933, 13.111], [5.618, 8.708, 10.702], [0.956, 6.766, 5.92], [1.272, 9.685, 14.308], [6.154, 0.969, 7.785], [7.594, 1.298, 5.617], [10.492, 2.656, 8.329], [0.578, 3.699, 7.233], [7.086, 8.466, 10.06], [4.783, 2.603, 10.828], [1.83, 7.319, 9.959], [2.289, 10.299, 10.169], [9.18, 1.547, 5.955], [5.185, 10.1, 10.008], [6.654, 5.392, 6.21], [3.725, 6.615, 14.47], [2.994, 7.382, 11.106], [1.204, 1.643, 8.707], [8.418, 0.429, 12.603], [6.534, 4.429, 13.124], [5.087, 1.627, 12.082], [0.952, 4.055, 11.637], [7.882, 5.614, 7.216], [3.874, 9.891, 6.24], [2.011, 6.292, 8.705], [8.202, 6.552, 12.756], [6.627, 6.032, 10.033], [5.508, 2.968, 6.072], [2.862, 5.862, 11.819], [10.183, 0.298, 5.606], [0.75, 9.684, 6.169], [4.953, 0.424, 5.537], [7.777, 7.107, 9.54], [9.308, 1.839, 7.554], [2.339, 4.519, 11.008], [10.203, 10.301, 10.236], [3.493, 3.451, 11.283], [0.666, 5.363, 5.097], [6.073, 1.426, 6.219], [3.725, 6.947, 6.402], [9.153, 5.271, 6.371], [5.13, 4.514, 8.21], [2.185, 4.841, 9.418], [10.096, 3.229, 11.281], [10.303, 4.247, 5.912], [4.221, 5.457, 5.945], [9.896, 3.322, 9.67], [1.012, 0.06, 9.232], [9.319, 8.78, 12.21], [6.334, 4.611, 9.321], [3.804, 10.355, 7.804], [8.808, 3.974, 11.967], [2.442, 7.147, 5.466], [4.506, 8.368, 6.165], [0.769, 9.697, 7.802], [0.193, 8.203, 5.703], [9.53, 7.198, 11.931], [1.516, 8.118, 14.744], [7.91, 7.113, 7.866], [4.909, 0.551, 8.754], [2.822, 8.375, 12.31], [7.689, 4.542, 8.437], [4.337, 1.878, 9.462], [3.37, 6.848, 7.999], [4.461, 7.596, 10.427], [9.186, 6.877, 10.338], [9.924, 0.073, 11.868], [0.885, 6.71, 23.465], [0.876, 2.708, 21.897], [0.884, 5.233, 22.081], [4.382, 1.456, 23.477], [5.891, 2.711, 15.225], [2.795, 0.23, 18.198], [2.634, 5.559, 23.897], [0.905, 2.984, 19.661], [3.761, 4.455, 16.6], [2.827, 10.253, 14.35], [6.132, 4.119, 22.371], [6.134, 0.308, 23.903], [0.881, 1.453, 23.476], [7.88, 10.486, 22.082], [2.754, 1.706, 19.532], [1.371, 4.02, 17.988], [4.412, 10.225, 17.171], [9.688, 3.935, 20.254], [2.497, 5.854, 17.68], [4.215, 3.199, 19.816], [7.883, 6.709, 23.467], [4.379, 7.957, 21.889], [0.882, 10.488, 22.075], [10.341, 1.086, 16.777], [2.631, 2.75, 23.851], [7.878, 2.709, 21.891], [7.764, 4.006, 17.941], [1.833, 6.222, 14.003], [6.135, 7.999, 23.845], [7.882, 1.458, 23.475], [4.384, 10.484, 22.088], [2.632, 4.118, 22.375], [9.589, 9.248, 20.194], [5.133, 2.7, 18.099], [2.51, 4.08, 20.373], [0.173, 10.307, 15.303], [6.132, 9.371, 22.373], [9.632, 9.374, 22.361], [7.732, 9.766, 19.545], [2.018, 3.409, 15.975], [2.751, 9.202, 20.01], [4.383, 6.704, 23.472], [2.626, 8.002, 23.842], [9.625, 2.754, 23.853], [7.878, 7.959, 21.882], [0.898, 8.518, 19.617], [6.312, 6.631, 18.507], [9.634, 5.564, 23.895], [4.382, 5.233, 22.082], [3.572, 7.536, 17.476], [9.633, 8.004, 23.832], [5.775, 4.727, 17.767], [4.379, 2.705, 21.892], [2.631, 9.37, 22.367], [2.064, 1.503, 16.824], [6.2, 8.248, 15.225], [0.976, 9.858, 18.082], [6.02, 9.168, 20.248], [7.115, 7.425, 16.798], [9.634, 0.31, 23.893], [6.133, 5.558, 23.895], [8.898, 6.83, 16.577], [8.349, 1.273, 16.466], [8.005, 2.972, 19.632], [2.628, 0.307, 23.896], [1.19, 6.764, 18.896], [7.882, 5.236, 22.08], [0.885, 7.958, 21.878], [6.13, 2.75, 23.846], [9.631, 4.121, 22.376], [6.221, 5.606, 16.08], [6.534, 0.304, 14.558], [4.134, 5.259, 18.988], [10.324, 1.748, 11.807], [6.19, 3.853, 20.209], [3.21, 10.462, 12.064], [1.256, 5.524, 15.927], [6.983, 2.012, 13.494], [9.446, 4.782, 16.46], [0.075, 2.857, 15.866], [8.748, 4.536, 14.502], [10.035, 1.819, 18.737], [2.586, 4.132, 14.192], [4.626, 7.583, 19.58], [7.4, 9.047, 13.49], [0.323, 6.562, 12.625], [5.66, 9.045, 12.27], [7.306, 1.152, 19.241], [6.327, 1.05, 16.762], [0.816, 10.194, 12.79], [3.97, 8.562, 15.444], [4.833, 4.718, 14.559], [7.424, 9.27, 17.707]]}, "structure_after_r2SCAN": {"cell_angstrom": [10.5, 10.5, 29.0], "elements": "O Si O O O Si Si Si Si O O Si O O Si O O Si O O O Si O O O O O Si Si Si O O O O O Si O Si O Si O O O Si Si O O O Si Si O O Si O Si O O O O O O Si O O Si O O O O O O Si Hf O O Hf O Hf O Hf O O Hf O Hf O O O O O Hf Hf Hf O O Hf O O O Hf O Hf O Hf O O O O Hf Hf Hf Hf O Hf O O O Hf O O O O O Hf O Hf O O O O Hf O O O O Hf O O O O O Hf O O O O O Ho O Ce Ho O O O O Ho Ho O O O Ce O Ho Ho O", "tags": "000101101000011110101101111000110100010111000001100111101000011001010111222211211122221111112221221122221111221112222112212122111112211121222211111111111111111111111", "positions_angstrom": [[9.705, 2.914, 5.179], [5.353, 4.503, 6.589], [2.316, 9.972, 5.703], [6.086, 3.506, 10.437], [0.91, 6.389, 7.519], [8.044, 5.122, 12.997], [5.612, 8.75, 10.695], [0.956, 6.766, 5.92], [1.289, 9.94, 14.204], [6.154, 0.969, 7.785], [7.594, 1.298, 5.617], [10.492, 2.656, 8.329], [0.578, 3.699, 7.233], [7.065, 8.502, 10.042], [4.753, 2.638, 10.78], [1.802, 7.361, 9.914], [2.282, 10.262, 10.128], [9.18, 1.547, 5.955], [5.185, 10.155, 10.037], [6.654, 5.392, 6.21], [3.811, 6.945, 14.388], [2.969, 7.461, 11.036], [1.204, 1.643, 8.707], [8.381, 0.607, 12.485], [6.492, 4.653, 12.953], [5.065, 1.667, 12.029], [0.934, 4.184, 11.641], [7.882, 5.614, 7.216], [3.874, 9.891, 6.24], [2.011, 6.292, 8.705], [8.201, 6.734, 12.68], [6.632, 6.057, 10.024], [5.508, 2.968, 6.072], [2.902, 5.949, 11.756], [10.183, 0.298, 5.606], [0.75, 9.684, 6.169], [4.953, 0.424, 5.537], [7.77, 7.148, 9.522], [9.308, 1.839, 7.554], [2.342, 4.583, 11.018], [10.171, 10.417, 10.182], [3.485, 3.499, 11.26], [0.666, 5.363, 5.097], [6.073, 1.426, 6.219], [3.725, 6.947, 6.402], [9.153, 5.271, 6.371], [5.13, 4.514, 8.21], [2.187, 4.857, 9.421], [10.09, 3.36, 11.249], [10.303, 4.247, 5.912], [4.221, 5.457, 5.945], [9.916, 3.394, 9.638], [1.005, 0.068, 9.208], [9.295, 8.958, 12.155], [6.336, 4.631, 9.314], [3.804, 10.355, 7.804], [8.79, 4.131, 11.886], [2.442, 7.147, 5.466], [4.506, 8.368, 6.165], [0.769, 9.697, 7.802], [0.193, 8.203, 5.703], [9.526, 7.38, 11.87], [1.532, 8.405, 14.706], [7.91, 7.113, 7.866], [4.909, 0.551, 8.754], [2.761, 8.404, 12.285], [7.689, 4.542, 8.437], [4.303, 1.889, 9.431], [3.37, 6.848, 7.999], [4.443, 7.675, 10.387], [9.195, 6.996, 10.294], [9.907, 0.216, 11.801], [0.867, 7.172, 23.2], [0.859, 3.169, 21.632], [0.867, 5.695, 21.816], [4.365, 1.918, 23.213], [5.885, 2.998, 15.062], [2.806, 0.619, 18.004], [2.617, 6.021, 23.632], [0.882, 3.391, 19.432], [3.785, 4.798, 16.43], [2.855, 10.488, 14.186], [6.114, 4.581, 22.106], [6.117, 0.769, 23.639], [0.863, 1.914, 23.212], [7.863, 10.948, 21.818], [2.735, 2.11, 19.323], [1.347, 4.411, 17.761], [4.449, 10.596, 17.006], [9.67, 4.366, 19.993], [2.496, 6.233, 17.462], [4.18, 3.61, 19.573], [7.866, 7.17, 23.203], [4.362, 8.418, 21.625], [0.865, 10.95, 21.811], [10.342, 1.456, 16.568], [2.614, 3.211, 23.587], [7.86, 3.171, 21.627], [7.775, 4.362, 17.697], [1.924, 6.587, 13.838], [6.118, 8.46, 23.58], [7.864, 1.919, 23.211], [4.366, 10.946, 21.824], [2.615, 4.579, 22.111], [9.602, 9.684, 19.95], [5.142, 3.046, 17.898], [2.476, 4.512, 20.112], [0.19, 10.636, 15.14], [6.115, 9.832, 22.108], [9.614, 9.835, 22.097], [7.735, 10.147, 19.334], [2.043, 3.762, 15.772], [2.745, 9.616, 19.77], [4.366, 7.165, 23.208], [2.609, 8.463, 23.578], [9.608, 3.215, 23.589], [7.861, 8.42, 21.618], [0.895, 8.92, 19.377], [6.339, 7.006, 18.341], [9.616, 6.026, 23.63], [4.364, 5.694, 21.817], [3.588, 7.929, 17.303], [9.616, 8.466, 23.568], [5.786, 5.11, 17.592], [4.362, 3.167, 21.627], [2.614, 9.832, 22.103], [2.093, 1.871, 16.617], [6.226, 8.59, 15.128], [0.98, 10.273, 17.862], [5.989, 9.592, 19.988], [7.179, 7.749, 16.641], [9.616, 0.771, 23.628], [6.115, 6.019, 23.631], [8.937, 7.137, 16.308], [8.36, 1.625, 16.192], [8.005, 3.361, 19.396], [2.61, 0.769, 23.631], [1.189, 7.175, 18.648], [7.865, 5.698, 21.815], [0.867, 8.42, 21.614], [6.112, 3.212, 23.582], [9.613, 4.583, 22.112], [6.234, 5.961, 15.903], [6.48, 0.572, 14.413], [4.129, 5.675, 18.777], [10.304, 1.886, 11.79], [6.183, 4.277, 19.943], [3.251, 10.502, 11.968], [1.286, 5.852, 15.719], [6.964, 2.245, 13.344], [9.477, 5.087, 16.273], [0.104, 3.208, 15.653], [8.644, 4.7, 14.406], [10.018, 2.224, 18.51], [2.67, 4.461, 14.016], [4.62, 7.982, 19.354], [7.384, 9.295, 13.4], [0.335, 6.773, 12.537], [5.618, 9.102, 12.26], [7.333, 1.528, 18.972], [6.323, 1.406, 16.608], [0.832, 10.325, 12.663], [4.041, 8.884, 15.326], [4.852, 5.038, 14.417], [7.498, 9.613, 17.508]]}, "notes_on_the_results": {"known_limit": "Where our DFT code holds a lanthanide's 4f shell in the core, it uses pslibrary's PAW files with an added f projector. That projector was set by agreement with VASP, so a repeat in VASP isn't wholly independent. "}, "run_times": ["melt and quench of 2 cells with the learned potential PET-MAD, 64 runs (165 atoms): 2,097 to 5,542 s each on 4 vCPUs (AMD EPYC, Intel Xeon).", "r²SCAN relaxation in our DFT code, 128 runs (165 atoms): 341 to 6,477 s each on 16 vCPUs (AMD EPYC, Intel Xeon).", "HSE06 single point in our DFT code, 4 runs (165 atoms): 601 to 777 s each on 16 vCPUs (AMD EPYC)."]}